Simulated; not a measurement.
{"formula": "CeRu4P12", "space_group": "Im-3", "property": "relaxed structure and ground state", "method": {"name": "OFR2", "program": "VASP 6.6.1", "in_general": "The crystal is relaxed with density functional theory in VASP, a plane-wave PAW code, using OFR2, a meta-GGA functional that takes the density's Laplacian in place of the orbitals' kinetic energy, with spin. DFT starts from a learned potential's guess (PET-MAD or PET-OMat) where that lies near the starting structure, and from the starting structure too where the guess goes far. A few collinear magnetic orders are tried wherever a moment survives, and the relaxation keeps the starting symmetry unless such an order lowers it. All this is at 0 K, for perfectly ordered crystals, without zero-point energy, spin–orbit coupling, a Hubbard U or long-range dispersion forces. VASP gives the energies, forces and stresses, and our own optimiser moves the atoms and the cell, with the stress corrected for the finite cutoff. In our tests 14 of 17 magnets with up to four atoms gave a result, for 4 to 38 core-hours each, and most larger ones hadn't after three hours on 16 CPUs. Its stress missed its energy's slope by enough to move the volumes of elemental H, Mn and Fe by 4 to 5%, and its forces on Zr were noisy by up to 0.08 eV/Å. Two elements that it doesn't take here converged in it to energies that seem too low by over 0.1 eV per atom, and a compound could do the same.", "caveats": ["In our tests this functional took one or more elements, which it isn't run on, to energies that seem too low by over 0.1 eV per atom. A compound could do the same."]}, "values": {"volume_Å3_per_atom": 15.3, "density_g_per_cm3": 5.85, "formation_energy_eV_per_atom": -0.733, "band_gap_eV": 0.23, "least_direct_gap_eV": 0.23, "magnetic_order": "none"}, "structure": {"cell": {"a": 8.043}, "sites": [["Ce", "2a", 0, 0, 0], ["Ru", "8c", 0.25, 0.25, 0.25], ["P", "24g", 0, 0.1441, 0.3556]], "relaxed_in": "OFR2", "starting_structure": "a calculated one from the Materials Project", "before_relaxation": {"space_group": "Im-3", "cell": {"a": 8.055}, "sites": [["Ce", "2a", 0, 0, 0], ["Ru", "8c", 0.25, 0.25, 0.25], ["P", "24g", 0, 0.1433, 0.3565]]}}, "notes_on_the_results": {"notes": ["Relaxed CeRu₄P₁₂: space group Im-3, 17 atoms in the primitive cell, 15.30 Å³ per atom, 5.85 g/cm³", "Neighbours: Ce has 12 P at 3.09 Å and 8 Ru at 3.48 Å. Ru has 6 P at 2.34 Å and 2 Ce at 3.48 Å [RuP₆ octahedron, angles 82 to 98°]. P has 2 P at 2.32 Å, 2 Ru at 2.34 Å and 1 Ce at 3.09 Å.", "Formation energy: −0.733 eV per atom, from fcc Ce (space group Fm-3m), hcp Ru (space group P6_3/mmc) and black P (space group Cmce; measured enthalpies usually start from red P or else from white P, which lies higher).", "Ce's 4f electrons are in the valence. Functionals often place such levels poorly, and we haven't tested OFR2 on them.", "Magnetism: no moments survive from a start with parallel spins. The first, coarse run had moments, which died in the relaxation.", "Band gap (OFR2): 0.23 eV, direct, at Γ."]}, "run_times": {"this_calculation": ["VASP, OFR2 single point, 3 runs (17 atoms): from 4.7 min (3×3×3 k-mesh, spin-polarised, light settings) to 10 min (5×5×5 k-mesh) on 4 vCPUs (AMD EPYC), summing to 22 min.", "The learned potential PET-OMat, finite-difference Hessian to precondition DFT's relaxation, 2 runs (17 atoms): 7 s each on 4 vCPUs (Intel Xeon).", "VASP, OFR2 relaxation, 2 runs (17 atoms, 32 k-points, spin-polarised): 15 min (3 steps) and 15 min (5 steps) on 16 vCPUs (Intel Xeon).", "VASP, OFR2 single point with band energies (17 atoms, 5×5×5 k-mesh, bands at 51 k-points): 7.0 min on 16 vCPUs (AMD EPYC).", "Together these used 11 vCPU-hours."]}}